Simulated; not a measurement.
{"formula": "ScCo2CP", "space_group": "Cmcm", "property": "magnetic ground state among collinear orders", "method": {"name": "r²SCAN", "program": "dft", "known_error": "On metals of V to Ni other than oxides and halides in our tests, it told rightly whether a magnet has a net moment or is an antiferromagnet in 82 of 96, made strong magnets' net moments 14% too large on average, and gave moments to 13 of 22 that have no magnetic order. Its competing phases and elements may have used any of our builds. Put on one zero, their energies agreed within 0.13 meV per atom in nine of ten, but about one magnetic run in fifty ended in another state."}, "notes": ["The moments are spins alone, and a site's is that within a sphere whose radius is about 0.4 of its atom's shortest bond.", "The polarisation is averaged over about 0.1 eV.", "Moments that are too large can reverse the polarisation's sign, as they do in iron.", "r²SCAN puts the magnetic metals Cr, Fe and Co too low in energy beside many of their compounds, so one that has been made can seem unstable, most of all where that element is among its competing phases.", "In our tests r²SCAN made most magnetic metals' net moments too large, a few by over half. A weak moment can be several times too large, and even a large one may not be real."], "caution": "Some of these results are doubtful; see the notes after them.", "values": {"magnetic_order": "ferromagnetic", "kind_of_order_is_decided_in_this_method": false, "net_moment_μB_per_formula_unit": 0.51, "magnetisation_T": 0.1, "site_moments_μB": {"Sc": 0.04, "Co": 0.2}, "spin_polarisation_at_fermi_level_percent": 17, "list_of_orders": [{"order": "parallel spins", "energy_meV_per_magnetic_atom": 0}, {"order": "no moments", "energy_meV_per_magnetic_atom": 0.2}]}, "structure": {"cell": {"a": 3.461, "b": 10.409, "c": 6.409}, "sites": [["Sc", "4c", 0, 0.4643, 0.25], ["Co", "8f", 0, 0.1651, 0.053], ["C", "4a", 0, 0, 0], ["P", "4c", 0, 0.7339, 0.25]], "relaxed_in": "r²SCAN", "starting_structure": "a calculated one, made by putting other elements into a structure from the Materials Project or the Crystallography Open Database and relaxing it with the learned potential PET-OMat"}, "ground_state": {"method": "r²SCAN", "program": "dft", "energy_above_hull_meV_per_atom": 50}, "notes_on_the_results": {"notes": ["By their coarse meshes of k-points, the list's energies can be several meV off.", "The magnetic order is undecided, since the lowest states are too close to rank with confidence. One of them has no moments, and the values are for another. DFT often gives a metal weak moments that the real one lacks, so this one's may not be real.", "No state is clearly lower than this one, of those found from 14 collinear starts. The list's distances and energies, per Co, are from rougher runs with fewer k-points, on the structure relaxed from parallel spins. With the two compared states relaxed and with the full k-points, the best other state lies 0.3 meV per Co higher. One rougher run, whose opposed spins are slight within the atomic spheres, ended 0.1 meV per Co below parallel spins, and isn't counted among the other states."]}}